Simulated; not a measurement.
{"material": "amorphous Ti₆₂Nb₂₃La₁₀Zr₅ oxide", "nominal_atomic_percent": {"La": 3.26, "Nb": 7.5, "O": 67.37, "Ti": 20.23, "Zr": 1.63}, "how_its_cells_were_made": "The learned potential PET-MAD-S 1.6 cooled 6 melts of about 99 atoms (starting temperature 2900 to 3500 K) at 64 to 77 K/ps, with its pressure corrected to DFT's, to 45% of their starting temperature, and then to 300 K in a few ps. VASP, in r²SCAN+rVV10 without spin, then relaxed each glass's atoms and volume at 0 K. Springs kept the hot anions from pairing. So fast a quench leaves more disorder than a real glass has, and the composition may really crystallise or unmix.", "cell": "Number 2 of 6. One cell's values scatter about the glass's.", "atoms_in_the_cell": {"La": 4, "Nb": 8, "O": 68, "Ti": 20, "Zr": 1}, "structure": {"method": "A learned potential's quench, last relaxed in r²SCAN+rVV10 by our DFT code.", "cubic_cell_side_angstrom": 10.711, "positions_angstrom": {"La": [[8.17, 6.24, 1.28], [3.81, 3.22, 0.79], [7.23, 1.11, 6.4], [1.74, 0.82, 9.06]], "Nb": [[4.91, 10.1, 1.18], [8.11, 8.22, 4.49], [2.16, 7.94, 8.87], [4.13, 6.58, 2.32], [8.85, 3.69, 9.58], [1.09, 4.24, 6.93], [10.34, 8.85, 10.6], [0.2, 1.47, 5.61]], "O": [[4.64, 5.41, 0.58], [7.29, 4.76, 5.43], [0.95, 10.38, 6.31], [3.69, 7.12, 9.5], [7.83, 8.38, 2.49], [4.35, 10.71, 10.21], [3.64, 7.58, 6.45], [10.34, 7.73, 1.51], [5.8, 2.97, 6.94], [8.24, 10.09, 4.25], [2.79, 2.96, 9.37], [1.53, 9.5, 2.39], [6.03, 6.02, 2.82], [5.39, 2.79, 9.69], [4.97, 5.14, 8.06], [7.82, 4.2, 2.77], [10.4, 9.94, 8.88], [9.46, 0.5, 6.64], [7.41, 4.64, 10.18], [9.87, 4.98, 0.04], [3.83, 1.14, 7.79], [8.17, 3.44, 7.82], [3.09, 5.11, 2.96], [3.26, 9.7, 4.98], [2.99, 9.49, 8.07], [10.39, 2.28, 10.01], [7.31, 6.3, 7.85], [5.65, 8.54, 8.49], [8.09, 2.1, 10.55], [6.78, 10.25, 0.6], [4.68, 8.31, 1.3], [5.44, 10.11, 6.38], [3.13, 3.67, 6.75], [4.19, 7.65, 3.8], [3.67, 0.52, 2.27], [10.33, 5.13, 6.06], [1.63, 4.48, 0.68], [4.71, 5.05, 5.23], [2.22, 2.76, 2.74], [4.08, 1.75, 4.66], [0.96, 8.0, 7.31], [8.97, 6.57, 3.88], [9.55, 10.29, 0.83], [2.11, 5.48, 5.6], [9.64, 8.08, 5.69], [6.42, 0.52, 8.64], [0.64, 7.02, 9.84], [0.81, 2.28, 7.3], [10.22, 3.03, 2.17], [0.68, 0.8, 3.94], [0.52, 5.72, 3.2], [6.87, 2.14, 4.16], [4.97, 3.46, 3.09], [6.47, 7.86, 5.21], [1.6, 9.18, 10.26], [1.11, 1.04, 0.94], [2.02, 5.56, 8.18], [5.98, 10.43, 3.0], [1.17, 7.87, 4.5], [8.19, 9.11, 7.53], [9.33, 2.41, 5.02], [8.53, 1.23, 2.27], [5.62, 1.68, 1.32], [6.56, 7.12, 10.38], [2.42, 7.09, 1.51], [10.56, 4.37, 8.5], [1.2, 3.16, 5.09], [8.87, 7.95, 9.95]], "Ti": [[8.59, 2.67, 3.37], [4.91, 10.18, 8.19], [4.72, 8.65, 5.36], [6.31, 4.58, 3.86], [1.84, 0.54, 2.54], [4.23, 2.82, 8.13], [1.15, 7.72, 2.54], [10.53, 6.46, 4.87], [3.67, 5.65, 6.61], [0.81, 5.22, 9.85], [9.93, 9.49, 7.19], [5.27, 1.56, 3.34], [9.98, 1.52, 0.86], [7.74, 10.19, 2.3], [5.23, 6.12, 9.74], [1.95, 8.89, 5.89], [6.41, 1.41, 10.33], [6.8, 4.55, 7.13], [7.36, 7.87, 8.67], [1.04, 4.15, 2.35]], "Zr": [[3.23, 3.6, 4.52]]}}, "density": {"method": "The volume that VASP's r²SCAN+rVV10 gave after the learned potential's quench.", "known_error": "It was 4% from the measured density (root mean square) in 45 oxide glasses and dense films.", "g_per_cm3": 4.64}, "thermal_conductivity": {"method": "Calculated by the harmonic theory of Allen and Feldman, in r²SCAN+rVV10 without spin, by our plane-wave PAW DFT code. That relaxed the cell's atoms again at its volume, to 0.003 eV/Å, and found its force constants by perturbation theory, at 500 eV and Γ. They were interpolated to 4×4×4 wavevectors, with the long-ranged forces of the Born charges. A mode's diffusivity sums its couplings to the others by the heat flux, and we gave that sum's delta function a Gaussian's standard deviation of 1.1 meV, which is four spacings of the lower half of the modes. The modes have Bose–Einstein statistics, and the structure is frozen at every temperature. Anharmonicity, the long free paths of sound waves, any electrons' heat and a film's interfaces are left out.", "known_error": "It usually reads low, and it failed its check on films. For about 55 bulk oxide glasses at room temperature, it gave a median 0.8 of the measured value, and 0.65 to 1.1 for eight in ten. About a quarter of those were measured as diffusivities, which we multiplied by our own heat capacities. For 19 oxide and nitride films the median was 0.8 too, but that range was 0.5 to 1.6, and it predicted the changes between one laboratory's films no better than assuming none. In–Zn and In–Ga–Zn oxides read 0.45 to 0.75, and no oxide of Hf or Zr could be checked. Other temperatures are nearly unchecked, and the cold values can be much lower still, as Si₃N₄'s was at 100 K.", "cautions": ["Some of these results are doubtful; see the notes after them."], "at_300_k_w_per_m_k": 0.979, "along_x_y_and_z_at_300_k_w_per_m_k": [1.01, 0.989, 0.943], "by_temperature_w_per_m_k": {"100 K": 0.467, "150 K": 0.663, "200 K": 0.805, "250 K": 0.906, "300 K": 0.979, "400 K": 1.07, "500 K": 1.12, "600 K": 1.15}, "notes_on_the_results": {"cautions": ["In this cell, some interpolated modes away from Γ are imaginary, and are left out."]}}, "dielectric_response": {"method": "Perturbation theory in r²SCAN+rVV10 by our DFT code, on a shifted 2×2×2 mesh, with the ions' part from the harmonic modes at Γ. One soft mode can dominate that part in a cell.", "known_error": "These weren't themselves checked against measurements. In 356 oxide cells both constants were a median 2% above those of a method in VASP, whose static constant erred by about 25% against measured oxides. That one was 1.6 to 1.8 times too high for five of nine films with much La or Zr, and only 0.4 to 0.6 of the four highest measured constants, those of Nb₂O₅, SrTa₂O₆, LaLuO₃ and a bismuth borate.", "electronic_dielectric_constant": 5.22, "static_dielectric_constant": 34.7, "mean_born_charges_e": {"La": 4.58, "Nb": 6.23, "O": -2.61, "Ti": 5.21, "Zr": 4.96}}, "run_times": ["r²SCAN+rVV10 relaxation, perturbation theory with a field and Allen–Feldman sums in our DFT code (101 atoms): 587 s on 16 vCPUs (AMD EPYC)."]}